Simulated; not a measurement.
{"formula": "Eu2H3Br", "space_group": "P-3m1", "property": "effective masses", "method": {"name": "r²SCAN without spin–orbit coupling or phonons, as the bare bands' conductivity masses, averaged over each edge's carriers at 300 K", "program": "The DFT code and BoltzTraP2 26.3.1", "known_error": "We have no test on magnets, whose masses depend strongly on the functional."}, "notes": ["A carrier's mass is the harmonic mean over directions.", "The distance to the next band is the least at one k-point, among the states within 0.1 eV of the edge.", "A density-of-states mass is that of one band with both spins which would hold as many carriers.", "Spin–orbit coupling on its heavy atoms can change the masses markedly.", "The moments are held in their order, which a real crystal may have lost at 300 K. Another order, even of nearly the same energy, can halve or double a heavy mass.", "r²SCAN puts europium's filled 4f states too high, so the holes here may be theirs where a real crystal's aren't.", "Coordinates of k are in the reciprocal axes of the conventional cell.", "The remaining notes are on the crystal's structure and ground state.", "r²SCAN can make the volume of a compound of divalent Eu 5% too small.", "r²SCAN puts europium's filled 4f states too high, so the real gap may be much wider than r²SCAN's.", "r²SCAN can choose the wrong magnetic order, or give one to a crystal that really has none."], "caution": "Some of these results are doubtful; see the notes after them.", "structure": {"cell": {"a": 4.06, "c": 7.079}, "sites": [["Eu", "2d", "1/3", "2/3", 0.1902], ["H", "1a", 0, 0, 0], ["H", "2d", "1/3", "2/3", 0.8522], ["Br", "1b", 0, 0, 0.5]], "relaxed_in": "r²SCAN", "starting_structure": "a calculated one from the Materials Project"}, "values": {"electron_mass_mₑ": 0.59, "electron_masses_by_direction_mₑ": {"in the ab plane": 0.63, "along c": 0.53}, "electron_density_of_states_mass_mₑ": 1.3, "effective_density_of_conduction_states_at_300_K_per_cm3": 3.8e+19, "conduction_bottom_at": "near k = (0.16, 0.16, 0.5)", "distance_to_the_next_conduction_band_of_its_spin_eV": 0.56, "distance_to_the_conduction_bottom_of_the_other_spin_eV": 0.43, "hole_mass_mₑ": 0.21, "hole_masses_by_direction_mₑ": {"in the ab plane": 0.14, "along c": 3.4}, "hole_density_of_states_mass_mₑ": 0.2, "effective_density_of_valence_states_at_300_K_per_cm3": 2.2e+18, "valence_top_at": "A", "distance_to_the_next_valence_band_of_its_spin_eV": 0.64, "distance_to_the_valence_top_of_the_other_spin_eV": 2.13}, "ground_state": {"method": "r²SCAN", "program": "dft", "energy_above_hull_meV_per_atom": 0, "magnetic_order": "ferromagnetic", "kind_of_order_is_decided_in_this_method": false}, "notes_on_the_results": {"notes": ["The gap of these bands, 0.32 eV, is well under HSE06's, 1.39, so a light band's mass is probably too light.", "The remaining notes are on the crystal's structure and ground state.", "The magnetic order is undecided, since the lowest states are too close to rank with confidence.", "The gap depends on the order: in r²SCAN and on the same k-points, another state, with opposed spins and no net moment, has a gap that is 0.27 eV wider."]}, "run_times": {"this_property": ["r²SCAN single point with band energies (6 atoms, 450 k-points, bands at 72 k-points, spin-polarised): 18 s on 4 vCPUs (Intel Xeon).", "r²SCAN single point with band energies, 4 runs (6 atoms, 450 k-points, spin-polarised): from 10 s (bands at 251 k-points) to 14 s (bands at 320 k-points) on 16 vCPUs (AMD EPYC), summing to 46 s.", "BoltzTraP2, band interpolation and Boltzmann transport (6 atoms, 5 bands, 564 irreducible k-points): 10 s on 4 vCPUs (AMD EPYC).", "Together these used 14 vCPU-minutes."]}}